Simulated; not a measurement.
{"material": "amorphous SiO₂/largely crystalline HfO₂ with an oxide layer of 75% Pa and 25% In", "family": "dipole layers between amorphous silica and largely crystalline hafnia", "design": {"dopant": "In", "codopant": "Pa", "share": 75}, "added_cations_1e14_per_cm2": {"In": 1.81, "Pa": 5.44}, "method": "Learned potentials made this structure. NEP89 quenched the two films, and PET-MAD relaxed them, and then, with every mass set to 25 u, melted the middle of the stack at 5000 K, held it at 3200 K for 4.5 ps, cooled it to 1400 K in 9 ps and then to 100 K, and relaxed it. r²SCAN at 500 eV (PAW, Γ point, dipole correction) then relaxed it for up to 12 steps, towards 0.12 eV/Å. Atoms tagged 0 stayed where the potentials put them, and those tagged 2 moved as one body. The undoped stacks' and crystalline oxides' values were calculated beforehand in the DFT code, with the same PAW files. A threshold shift is the vacuum step of a blank, which is the same stack with a layer of HfO₂, less this stack's.", "check_against_measurements": "This method missed its check: for six elements, differences between mean shifts were 0.32 V off, where 0.25 was allowed and predicting no change gives 0.44. That supports a large change's direction, and not its size. The other quantities are unchecked. No measured shift was compared for In. No measured shift was compared for Pa.", "limits": "There is no silicon channel, gate metal or fixed charge, and the layer was put at the interface by hand. The potentials have no explicit long-range electrostatics. PET-MAD's energies favour large dipoles more than r²SCAN's do, so it probably exaggerates differences between layers. The slab's free faces can set its gap. The melt's height is fixed by an assumed volume for each oxide, which the added thickness mostly repeats.", "note": "This is one small glass. Its step scatters from glass to glass by 0.6 to 1.2 V, depending on the layer, so only the mean of many is a prediction. A state's shares are as the DFT code divides it among the atoms, and another division would give other shares.", "zero_of_the_shifts": "The blank only adds HfO₂ to HfO₂, which should shift nothing, yet its vacuum step lies 0.26 ± 0.05 V from that of the stack with no layer, for an unknown cause. So the zero of these shifts is unsure by about that much, and those from the blank were mostly more negative than the measured ones. This layer's mean shift is negative from the blank and positive from the stack with no layer, so the calculation doesn't show which way it moves a threshold.", "threshold_shift_of_all_cells_V": {"mean": -0.176, "standard_error": 0.06, "cells": 127, "mean_from_the_stack_with_no_layer": 0.085}, "r2SCAN": {"vacuum_step_hafnia_less_silica_eV": -1.271, "slab_gap_eV": 2.821, "highest_filled_state_shares": {"Si": 0.0, "O": 0.95, "Hf": 0.04, "In": 0.0, "Pa": 0.0}, "lowest_empty_state_shares": {"Si": 0.0, "O": 0.09, "Hf": 0.01, "In": 0.0, "Pa": 0.9}, "threshold_shift_V": -0.208, "largest_force_left_eV_per_angstrom": 0.161, "dopants": {"In": {"effective_coordination_number": 5.0, "oxygen_bond_angstrom": 2.114, "share_of_its_oxygens_on_Si": 0.45, "share_of_its_oxygens_on_Hf": 0.18}, "Pa": {"effective_coordination_number": 5.27, "oxygen_bond_angstrom": 2.168, "share_of_its_oxygens_on_Si": 0.14, "share_of_its_oxygens_on_Hf": 0.66}}, "Si_O_Si_bridges": 44, "oxygens_on_one_Si": 8, "O_O_bonds": 0}, "structure_from_the_learned_potentials": {"cell_angstrom": [10.5, 10.5, 30.0], "elements": "Si O Si O O O O O O Si O O Si O O O Si O O O Si O O O Si O O O O O Si O Si Si Si Si Si Si O O O O O Si Si O O O Si O O Si O Si Si O O Si O Si O O O O Si O O O O O Si O O Hf O O O O O O O O Hf Hf O Hf O O Hf O O O O O O O O O Hf Hf Hf Hf Hf Hf Hf O Hf O O O O O Hf Hf Hf Hf O O O Hf O O O Hf O O O Hf O O O O O Hf Hf O O O O Hf O Hf O O In O Pa O O O O O In O O Pa O O Pa O O O Pa Pa O Pa O O O O", "tags": "00101001100001000111111100000101000011100011011011010110011001000110111021122122111211212121211222121211122111121121221122221122221212211212122111111111111111111111111111", "positions_angstrom": [[4.132, 8.754, 6.106], [2.688, 8.373, 5.404], [2.996, 8.867, 11.244], [7.721, 10.191, 6.467], [9.203, 1.002, 15.387], [3.812, 10.216, 6.714], [1.936, 1.716, 6.224], [4.073, 2.471, 10.467], [4.224, 9.201, 12.259], [5.612, 3.394, 6.818], [0.353, 2.418, 8.314], [10.269, 0.332, 6.82], [8.254, 7.881, 8.641], [9.702, 3.136, 10.411], [8.756, 3.938, 8.076], [3.432, 5.638, 8.524], [9.342, 2.672, 8.907], [2.553, 10.39, 10.689], [0.3, 6.341, 16.384], [6.74, 2.916, 10.809], [5.182, 5.44, 12.009], [5.04, 4.875, 10.516], [8.584, 4.457, 12.186], [1.319, 6.369, 10.022], [0.407, 1.832, 6.776], [3.043, 1.366, 8.493], [9.001, 9.326, 8.624], [4.945, 4.82, 6.394], [0.233, 7.231, 5.725], [2.052, 7.822, 12.086], [9.237, 6.753, 6.164], [3.437, 7.956, 9.962], [8.638, 3.799, 6.449], [2.546, 6.866, 9.149], [3.883, 5.871, 6.969], [1.753, 7.31, 6.251], [0.91, 6.731, 11.536], [7.355, 3.397, 12.263], [5.014, 0.174, 10.196], [9.83, 2.774, 5.948], [2.514, 5.866, 6.074], [5.71, 3.415, 8.422], [0.536, 5.244, 12.044], [9.935, 7.628, 15.925], [7.04, 8.724, 6.248], [5.496, 2.967, 17.833], [2.042, 0.813, 16.446], [8.46, 1.379, 8.429], [5.375, 3.362, 10.014], [0.267, 2.831, 12.783], [4.424, 7.41, 6.994], [9.543, 8.452, 12.988], [5.634, 8.903, 5.444], [7.208, 7.776, 11.518], [10.089, 3.907, 11.838], [9.16, 6.843, 7.787], [8.917, 5.226, 5.736], [3.602, 0.974, 9.965], [7.896, 7.336, 10.125], [3.354, 1.25, 6.925], [6.888, 8.104, 7.769], [0.202, 0.234, 18.715], [7.098, 3.296, 6.152], [4.581, 2.198, 6.413], [8.854, 0.055, 7.579], [7.122, 0.858, 16.959], [6.754, 9.304, 11.422], [1.863, 7.658, 7.871], [10.153, 7.71, 11.682], [5.952, 6.866, 11.962], [5.445, 10.195, 11.708], [8.114, 7.74, 5.501], [9.045, 1.523, 24.542], [9.234, 10.398, 20.432], [7.755, 1.346, 20.93], [6.236, 1.521, 24.592], [9.046, 5.026, 24.54], [2.836, 6.951, 18.694], [1.306, 3.272, 22.78], [3.801, 8.522, 24.543], [3.618, 4.999, 16.5], [5.551, 7.494, 17.547], [9.128, 0.381, 17.234], [10.34, 10.27, 24.169], [7.585, 6.685, 19.035], [4.05, 3.386, 20.445], [3.796, 1.528, 24.538], [4.961, 5.176, 19.679], [7.673, 1.523, 23.069], [0.143, 3.74, 19.576], [3.837, 6.771, 22.583], [5.555, 0.797, 12.842], [9.052, 8.524, 24.542], [7.089, 3.51, 19.62], [5.099, 1.677, 20.433], [3.793, 5.026, 24.544], [6.235, 5.021, 24.593], [3.831, 3.279, 22.583], [3.74, 6.969, 16.836], [5.09, 6.772, 24.169], [6.565, 8.508, 19.113], [2.425, 5.024, 23.067], [8.931, 3.128, 20.471], [9.085, 6.886, 20.434], [3.734, 6.732, 20.491], [6.556, 3.273, 22.779], [10.343, 6.772, 24.164], [0.016, 6.493, 19.065], [8.068, 7.64, 12.929], [2.575, 1.584, 20.929], [8.529, 4.551, 17.446], [9.082, 3.271, 22.585], [10.448, 4.882, 17.751], [6.617, 1.561, 18.877], [7.673, 5.023, 23.068], [4.062, 10.302, 20.403], [9.085, 10.271, 22.585], [0.986, 5.023, 24.59], [6.892, 9.426, 14.721], [1.177, 1.946, 19.426], [0.986, 1.522, 24.596], [6.242, 8.524, 24.594], [6.559, 10.272, 22.777], [5.086, 3.273, 24.167], [3.934, 5.574, 12.982], [5.097, 8.298, 20.451], [6.561, 6.774, 22.782], [5.093, 10.271, 24.167], [1.309, 10.273, 22.78], [3.836, 10.269, 22.586], [8.148, 9.771, 18.751], [9.086, 6.774, 22.582], [3.014, 2.943, 14.701], [2.428, 8.524, 23.069], [2.422, 1.523, 23.07], [2.701, 10.242, 18.964], [2.756, 4.989, 21.0], [1.312, 6.774, 22.775], [8.766, 1.835, 18.668], [10.336, 3.271, 24.169], [7.851, 8.542, 20.918], [7.678, 8.523, 23.07], [0.993, 8.521, 24.592], [2.603, 8.472, 20.904], [10.157, 1.124, 13.578], [1.518, 0.044, 13.792], [6.6, 1.12, 14.802], [2.966, 2.905, 18.854], [8.445, 5.067, 21.01], [9.308, 9.985, 12.748], [2.351, 8.471, 16.702], [10.292, 8.035, 14.372], [4.534, 4.42, 14.552], [6.098, 5.602, 15.658], [5.796, 2.899, 15.183], [3.075, 2.668, 16.641], [10.395, 8.681, 20.395], [1.014, 3.264, 17.215], [2.906, 9.951, 15.023], [8.34, 7.278, 15.95], [5.524, 10.274, 18.942], [7.848, 2.203, 13.205], [6.556, 4.875, 18.072], [1.311, 8.641, 18.73], [10.137, 8.924, 16.922], [6.491, 7.477, 14.95], [4.325, 7.859, 15.082], [4.54, 0.48, 15.67], [6.138, 4.362, 12.849], [10.361, 1.546, 20.899]]}, "structure_after_r2SCAN": {"cell_angstrom": [10.5, 10.5, 30.0], "elements": "Si O Si O O O O O O Si O O Si O O O Si O O O Si O O O Si O O O O O Si O Si Si Si Si Si Si O O O O O Si Si O O O Si O O Si O Si Si O O Si O Si O O O O Si O O O O O Si O O Hf O O O O O O O O Hf Hf O Hf O O Hf O O O O O O O O O Hf Hf Hf Hf Hf Hf Hf O Hf O O O O O Hf Hf Hf Hf O O O Hf O O O Hf O O O Hf O O O O O Hf Hf O O O O Hf O Hf O O In O Pa O O O O O In O O Pa O O Pa O O O Pa Pa O Pa O O O O", "tags": "00101001100001000111111100000101000011100011011011010110011001000110111021122122111211212121211222121211122111121121221122221122221212211212122111111111111111111111111111", "positions_angstrom": [[4.132, 8.754, 6.106], [2.688, 8.373, 5.404], [2.946, 8.852, 11.253], [7.721, 10.191, 6.467], [8.576, 0.744, 15.423], [3.812, 10.216, 6.714], [1.936, 1.716, 6.224], [4.016, 2.46, 10.472], [4.204, 9.151, 12.238], [5.612, 3.394, 6.818], [0.353, 2.418, 8.314], [10.269, 0.332, 6.82], [8.254, 7.881, 8.641], [9.667, 3.122, 10.424], [8.756, 3.938, 8.076], [3.432, 5.638, 8.524], [9.342, 2.672, 8.907], [2.506, 10.386, 10.717], [-0.378, 6.143, 16.34], [6.667, 2.887, 10.82], [5.084, 5.417, 11.985], [4.949, 4.842, 10.509], [8.459, 4.422, 12.186], [1.323, 6.35, 10.031], [0.407, 1.832, 6.776], [3.043, 1.366, 8.493], [9.001, 9.326, 8.624], [4.945, 4.82, 6.394], [0.233, 7.231, 5.725], [1.978, 7.82, 12.086], [9.237, 6.753, 6.164], [3.418, 7.955, 9.974], [8.638, 3.799, 6.449], [2.546, 6.866, 9.149], [3.883, 5.871, 6.969], [1.753, 7.31, 6.251], [0.848, 6.7, 11.528], [7.237, 3.361, 12.289], [4.951, 0.155, 10.163], [9.83, 2.774, 5.948], [2.514, 5.866, 6.074], [5.71, 3.415, 8.422], [0.451, 5.21, 12.039], [9.423, 7.477, 15.804], [7.04, 8.724, 6.248], [4.77, 2.629, 17.998], [1.597, 0.764, 16.765], [8.46, 1.379, 8.429], [5.321, 3.335, 10.0], [0.016, 2.789, 12.897], [4.424, 7.41, 6.994], [9.405, 8.403, 12.948], [5.634, 8.903, 5.444], [7.118, 7.768, 11.45], [9.981, 3.88, 11.876], [9.16, 6.843, 7.787], [8.917, 5.226, 5.736], [3.547, 0.963, 9.97], [7.849, 7.312, 10.098], [3.354, 1.25, 6.925], [6.888, 8.104, 7.769], [-0.408, -0.287, 18.731], [7.098, 3.296, 6.152], [4.581, 2.198, 6.413], [8.854, 0.055, 7.579], [6.505, 0.477, 16.962], [6.675, 9.298, 11.369], [1.863, 7.658, 7.871], [10.077, 7.666, 11.665], [5.855, 6.845, 11.888], [5.374, 10.2, 11.68], [8.114, 7.74, 5.501], [8.504, 1.11, 24.534], [8.643, 9.996, 20.399], [7.205, 0.969, 20.922], [5.695, 1.107, 24.584], [8.505, 4.612, 24.532], [2.284, 6.562, 18.673], [0.765, 2.858, 22.773], [3.261, 8.108, 24.535], [3.492, 4.831, 16.573], [4.985, 6.993, 17.844], [8.512, -0.082, 17.243], [9.8, 9.856, 24.161], [7.067, 6.252, 19.081], [3.459, 3.022, 20.38], [3.256, 1.114, 24.53], [4.482, 4.787, 19.761], [7.133, 1.109, 23.061], [-0.448, 3.111, 19.184], [3.296, 6.357, 22.576], [5.435, 0.858, 12.77], [8.511, 8.11, 24.535], [6.694, 3.164, 19.415], [4.55, 1.307, 20.436], [3.252, 4.612, 24.536], [5.694, 4.608, 24.586], [3.29, 2.865, 22.575], [3.314, 6.777, 16.883], [4.55, 6.358, 24.161], [6.028, 8.082, 19.239], [1.884, 4.61, 23.059], [8.485, 2.69, 20.396], [8.57, 6.458, 20.443], [3.218, 6.323, 20.474], [6.016, 2.859, 22.772], [9.802, 6.359, 24.157], [-0.48, 6.095, 19.066], [7.93, 7.615, 12.864], [2.094, 1.204, 20.962], [7.933, 4.286, 17.3], [8.542, 2.857, 22.578], [9.889, 4.594, 17.636], [6.005, 1.209, 18.893], [7.132, 4.609, 23.061], [3.54, 9.934, 20.45], [8.544, 9.857, 22.577], [0.446, 4.609, 24.582], [6.304, 9.419, 14.472], [0.784, 1.283, 19.419], [0.445, 1.108, 24.588], [5.702, 8.11, 24.587], [6.019, 9.858, 22.769], [4.545, 2.859, 24.159], [3.891, 5.657, 13.013], [4.527, 7.946, 20.57], [6.02, 6.36, 22.774], [4.552, 9.857, 24.159], [0.769, 9.859, 22.773], [3.295, 9.855, 22.578], [7.61, 9.222, 18.694], [8.545, 6.36, 22.575], [2.822, 2.959, 14.658], [1.888, 8.11, 23.061], [1.881, 1.109, 23.062], [2.057, 9.968, 19.125], [2.207, 4.608, 20.982], [0.771, 6.36, 22.767], [8.16, 1.252, 18.727], [9.796, 2.857, 24.161], [7.308, 8.13, 20.937], [7.137, 8.109, 23.062], [0.452, 8.107, 24.584], [1.995, 8.022, 20.849], [9.709, 1.135, 13.684], [1.071, 0.1, 14.094], [6.205, 1.074, 14.855], [2.251, 2.64, 18.842], [8.042, 4.613, 20.97], [9.176, 9.934, 12.706], [1.883, 8.294, 16.88], [10.077, 7.925, 14.355], [4.372, 4.292, 14.517], [5.688, 5.717, 15.474], [5.668, 2.935, 15.457], [2.678, 2.651, 16.627], [9.821, 8.256, 20.43], [0.776, 3.57, 16.723], [2.364, 9.849, 15.338], [7.807, 7.396, 15.654], [4.998, 9.86, 18.991], [7.633, 2.194, 13.313], [6.005, 4.557, 17.997], [0.729, 8.202, 18.821], [9.692, 8.677, 16.878], [5.983, 7.47, 14.581], [3.928, 7.945, 15.308], [4.002, 0.589, 15.547], [5.993, 4.317, 12.85], [9.872, 1.106, 20.847]]}, "run_times": ["melt and quench of 2 cells with the learned potential PET-MAD, 64 runs (170 atoms): 4,447 to 6,312 s each on 4 vCPUs (AMD EPYC).", "r²SCAN relaxation, 128 runs (170 atoms): 335 to 3,341 s each on 16 vCPUs (AMD EPYC, Intel Xeon).", "HSE06 single point, 4 runs (170 atoms): 583 to 734 s each on 16 vCPUs (AMD EPYC)."]}